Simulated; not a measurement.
{"formula": "Au4SnSb2", "space_group": "C2/c", "property": "electric field gradients and quadrupole couplings", "method": {"name": "r²SCAN", "program": "dft", "known_error": "These runs use's own PAW data, which differ from the ground state's."}, "notes": ["The gradients are for atoms at rest. Vzz is the tensor's principal value of largest size. A coupling is the size of eQVzz/h, for the isotope's tabulated quadrupole moment Q (Stone, IAEA, INDC(NDS)-0833, 2021). A site's number counts its element's sites in the structure's order.", "Spin–orbit coupling is left out, which can move the gradients at and beside Au, Sn and Sb. In our tests it moved some heavy elements' by next to nothing, and Bi's in Bi₂Se₃ by over half."], "caution": "Some of these results are doubtful; see the notes after them.", "structure": {"cell": {"a": 13.299, "b": 6.71, "c": 7.222, "beta": 105.39}, "sites": [["Au", "8f", 0.0918, 0.0211, 0.1628], ["Au", "8f", 0.1004, 0.3231, 0.4387], ["Sn", "4e", 0, 0.6659, 0.25], ["Sb", "8f", 0.2125, 0.3689, 0.1453]], "relaxed_in": "r²SCAN", "starting_structure": "a calculated one from the Alexandria database"}, "values": {"sites": {"Au1": {"Vzz_1e21_V_per_m2": 14.3, "asymmetry": 0.59, "Vzz_axis": "at 75° to its shortest bond (to Sb)", "isotope": "197Au", "quadrupole_coupling_size_MHz": 189, "highest_NQR_line_MHz": 100}, "Au2": {"Vzz_1e21_V_per_m2": 17.7, "asymmetry": 0.56, "Vzz_axis": "at 72° to its shortest bond (to Sb)", "isotope": "197Au", "quadrupole_coupling_size_MHz": 234, "highest_NQR_line_MHz": 123}, "Sn": {"Vzz_1e21_V_per_m2": 14.3, "asymmetry": 0.53}, "Sb": {"Vzz_1e21_V_per_m2": -7.07, "asymmetry": 0.32, "isotope": "121Sb", "quadrupole_coupling_size_MHz": 92.8, "highest_NQR_line_MHz": 27.3}}}, "ground_state": {"method": "r²SCAN", "program": "dft", "energy_above_hull_meV_per_atom": 56, "magnetic_order": "none"}, "notes_on_the_results": {"notes": ["By Löwdin's projections in the DFT code, Au1's d orbitals hold 9.69 electrons, and dxy + dx²−y² − (dxz + dyz)/2 − dz² is −0.03, with z along the axis of Vzz; Au2's d orbitals hold 9.67 electrons, and dxy + dx²−y² − (dxz + dyz)/2 − dz² is −0.06, with z along the axis of Vzz. These counts move charge from anions to cations, so they compare only between sites with like neighbours, and to about 0.03 electron. A positive imbalance makes Vzz more positive, but uneven p orbitals, which aren't counted, often outweigh it.", "The gradient at Au1 and Au2 is less sure than the known error says. Those of linear gold(I) were 11 to 38% too small, and those of square-planar gold(III) up to 1.9 mm/s off, most of all where the measured one is near zero.", "At Sn and Sb, a coarser mesh of k-points may change the gradient by up to a quarter, or by 0.04 × 10²¹ V/m² where it is small."]}, "run_times": {"this_property": ["r²SCAN single point with electric field gradients (14 atoms, 640 k-points): 2.1 min on 16 vCPUs (Intel Xeon).", "r²SCAN single point with electric field gradients on a coarser k-mesh as a check (14 atoms, 288 k-points): 2.2 min on 4 vCPUs (Intel Xeon).", "r²SCAN single point (14 atoms, 300 k-points): 28 s on 16 vCPUs (AMD EPYC).", "Together these used 51 vCPU-minutes."]}}